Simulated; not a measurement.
{"formula": "CaAu2GeSe4", "space_group": "I222", "property": "electric field gradients and quadrupole couplings", "method": {"name": "r²SCAN+rVV10", "program": "dft", "known_error": "These runs use's own PAW data, which differ from the ground state's."}, "notes": ["The gradients are for atoms at rest. Vzz is the tensor's principal value of largest size. A coupling is the size of eQVzz/h, for the isotope's tabulated quadrupole moment Q (Stone, IAEA, INDC(NDS)-0833, 2021).", "Spin–orbit coupling is left out, which can move the gradients at and beside Au. In our tests it moved some heavy elements' by next to nothing, and Bi's in Bi₂Se₃ by over half.", "The remaining notes are on the crystal's structure and ground state.", "The gap in r²SCAN+rVV10 is typically 20 to 30% too narrow, by our tests."], "caution": "Some of these results are doubtful; see the notes after them.", "structure": {"cell": {"a": 6.584, "b": 7.136, "c": 8.773}, "sites": [["Ca", "2a", 0, 0, 0], ["Au", "4h", 0.5, 0.2866, 0], ["Ge", "2d", 0, 0.5, 0], ["Se", "8k", 0.2004, 0.3049, 0.1622]], "relaxed_in": "r²SCAN+rVV10", "starting_structure": "a calculated one from the Alexandria database"}, "values": {"sites": {"Ca": {"Vzz_1e21_V_per_m2": -2.88, "asymmetry": 0.28, "isotope": "43Ca", "quadrupole_coupling_size_MHz": 2.84, "highest_NQR_line_MHz": 0.604}, "Au": {"Vzz_1e21_V_per_m2": -42.7, "asymmetry": 0.04, "Vzz_axis": "towards a neighbouring Se", "isotope": "197Au", "quadrupole_coupling_size_MHz": 565, "highest_NQR_line_MHz": 283}, "Ge": {"Vzz_1e21_V_per_m2": -0.56, "asymmetry": 0.84, "isotope": "73Ge", "quadrupole_coupling_size_MHz": 2.66, "highest_NQR_line_MHz": 0.417}, "Se": {"Vzz_1e21_V_per_m2": -28.8, "asymmetry": 0.91}}}, "ground_state": {"method": "r²SCAN+rVV10", "program": "dft", "energy_above_hull_meV_per_atom": 68, "magnetic_order": "none"}, "notes_on_the_results": {"notes": ["Among the atoms of Au, Vzz lies along 2 different directions.", "By Löwdin's projections in the DFT code, Au's d orbitals hold 9.73 electrons, and dxy + dx²−y² − (dxz + dyz)/2 − dz² is +0.19, with z along the axis of Vzz. These counts move charge from anions to cations, so they compare only between sites with like neighbours, and to about 0.03 electron. A positive imbalance makes Vzz more positive, but uneven p orbitals, which aren't counted, often outweigh it.", "The gradient at Au is less sure than the known error says. Those of linear gold(I) were 11 to 38% too small, and those of square-planar gold(III) up to 1.9 mm/s off, most of all where the measured one is near zero.", "Where the asymmetry is near 1, Vzz's sign and axis say little."]}, "run_times": {"this_property": ["r²SCAN+rVV10 single point with electric field gradients (8 atoms, 192 k-points): 28 s on 4 vCPUs (Intel Xeon).", "r²SCAN+rVV10 single point (8 atoms, 192 k-points): 32 s on 4 vCPUs (AMD EPYC).", "Together these used 4.0 vCPU-minutes."]}}